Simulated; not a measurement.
{"formula": "Y4GePS2", "space_group": "P2/m", "property": "plasma frequency and Fermi velocity", "method": {"name": "r²SCAN", "program": "The DFT code and BoltzTraP2 26.3.1", "known_error": "In our tests on 28 metals, its plasma frequencies missed the measured ones by 13% in the median and were mostly too high, most of all in the magnets Fe and FeSn, at 1.7 and 2.6 times the measured."}, "notes": ["BoltzTraP2 interpolated the bands from 846 irreducible k-points. The sums over the Fermi surface are at 300 K, without spin–orbit coupling. The plasma frequency is Drude's, unscreened. All electrons are taken to have one mean free path λ, which isn't calculated. Correlations that make electrons heavier are left out."], "values": {"plasma_frequency_eV": 3.91, "rms_fermi_velocity_1e5_m_per_s": 7.95, "resistivity_times_mean_free_path_1e-16_ohm_m2": 25.7, "lowest_plasma_frequency_eV": 3.86, "highest_plasma_frequency_eV": 3.93, "resistivity_times_mean_free_path_along_best_axis_1e-16_ohm_m2": 25.2, "resistivity_times_mean_free_path_along_worst_axis_1e-16_ohm_m2": 26.6}, "structure": {"cell": {"a": 6.941, "b": 4.019, "c": 6.955, "beta": 109.54}, "sites": [["Y", "2m", 0.2421, 0, 0.7466], ["Y", "2n", 0.2447, 0.5, 0.2494], ["Ge", "1a", 0, 0, 0], ["P", "1f", 0, 0.5, 0.5], ["S", "1e", 0.5, 0.5, 0], ["S", "1g", 0.5, 0, 0.5]], "relaxed_in": "r²SCAN", "starting_structure": "a calculated one from the Alexandria database"}, "ground_state": {"method": "r²SCAN", "program": "dft", "energy_above_hull_meV_per_atom": 12, "magnetic_order": "none"}, "notes_on_the_results": {"notes": ["The plasma frequency is 3.86 eV at 4° from the normal to the bc plane and 3.93 across that direction, with a root mean square of 3.91. On their own k-mesh, these sums have 0.21 states per eV and atom at the Fermi level.", "The resistivity times λ is 25.2 × 10⁻¹⁶ Ω m² along b, 25.3 at 9° from the normal to the ab plane and 26.6 at 9° from a, with a harmonic mean of 25.7."]}, "run_times": {"this_property": ["r²SCAN single point with band energies, 5 runs (8 atoms, 250 k-points): from 6 s (bands at 298 k-points) to 19 s (bands at 846 k-points) on 16 vCPUs (AMD EPYC), summing to 59 s.", "BoltzTraP2, band interpolation and Boltzmann transport, 3 runs (8 atoms, 2 bands): from 3 s (113 irreducible k-points) to 4 s (846 irreducible k-points) on 4 vCPUs (AMD EPYC), summing to 10 s.", "Together these used 16 vCPU-minutes."]}}